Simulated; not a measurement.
{"material": "amorphous SiO₂/largely crystalline HfO₂ with an oxide layer of 50% Ce and 50% Zr", "family": "dipole layers between amorphous silica and largely crystalline hafnia", "design": {"dopant": "Ce", "codopant": "Zr", "share": 50}, "added_cations_1e14_per_cm2": {"Ce": 3.63, "Zr": 3.63}, "method": "Learned potentials made this structure. NEP89 quenched the two films, and PET-MAD relaxed them, and then, with every mass set to 25 u, melted the middle of the stack at 5000 K, held it at 3200 K for 4.5 ps, cooled it to 1400 K in 9 ps and then to 100 K, and relaxed it. r²SCAN at 500 eV (PAW, Γ point, dipole correction) then relaxed it for up to 12 steps, towards 0.12 eV/Å. Atoms tagged 0 stayed where the potentials put them, and those tagged 2 moved as one body. The undoped stacks' and crystalline oxides' values were calculated beforehand in the DFT code, with the same PAW files. A threshold shift is the vacuum step of a blank, which is the same stack with a layer of HfO₂, less this stack's.", "check_against_measurements": "This method missed its check: for six elements, differences between mean shifts were 0.32 V off, where 0.25 was allowed and predicting no change gives 0.44. That supports a large change's direction, and not its size. The other quantities are unchecked. No measured shift was compared for Ce. No measured shift was compared for Zr.", "limits": "There is no silicon channel, gate metal or fixed charge, and the layer was put at the interface by hand. The potentials have no explicit long-range electrostatics. PET-MAD's energies favour large dipoles more than r²SCAN's do, so it probably exaggerates differences between layers. The slab's free faces can set its gap. The melt's height is fixed by an assumed volume for each oxide, which the added thickness mostly repeats.", "note": "This is one small glass. Its step scatters from glass to glass by 0.6 to 1.2 V, depending on the layer, so only the mean of many is a prediction. A state's shares are as the DFT code divides it among the atoms, and another division would give other shares.", "zero_of_the_shifts": "The blank only adds HfO₂ to HfO₂, which should shift nothing, yet its vacuum step lies 0.26 ± 0.05 V from that of the stack with no layer, for an unknown cause. So the zero of these shifts is unsure by about that much, and those from the blank were mostly more negative than the measured ones.", "threshold_shift_of_all_cells_V": {"mean": -0.404, "standard_error": 0.06, "cells": 124, "mean_from_the_stack_with_no_layer": -0.144}, "r2SCAN": {"vacuum_step_hafnia_less_silica_eV": -1.838, "slab_gap_eV": 1.276, "highest_filled_state_shares": {"O": 0.93, "Si": 0.01, "Hf": 0.02, "Zr": 0.02, "Ce": 0.02}, "lowest_empty_state_shares": {"O": 0.04, "Si": 0.0, "Hf": 0.0, "Zr": 0.0, "Ce": 0.96}, "threshold_shift_V": 0.872, "largest_force_left_eV_per_angstrom": 0.262, "dopants": {"Ce": {"effective_coordination_number": 5.67, "oxygen_bond_angstrom": 2.264, "share_of_its_oxygens_on_Si": 0.3, "share_of_its_oxygens_on_Hf": 0.65}, "Zr": {"effective_coordination_number": 4.69, "oxygen_bond_angstrom": 2.023, "share_of_its_oxygens_on_Si": 0.33, "share_of_its_oxygens_on_Hf": 0.5}}, "Si_O_Si_bridges": 40, "oxygens_on_one_Si": 16, "O_O_bonds": 0}, "HSE06_on_that_structure": {"vacuum_step_hafnia_less_silica_eV": -1.97, "slab_gap_eV": 2.703}, "structure_from_the_learned_potentials": {"cell_angstrom": [10.5, 10.5, 29.0], "elements": "O Si Si Si O O O Si O O O O O O O Si O O Si Si O O Si O O Si O O Si O Si O Si O Si O O O Si O O O O O Si Si O O O Si O O O O Si O O Si O O O O O Si O Si O Si Si Si O O O O Hf O O O Hf Hf O Hf O Hf Hf O O Hf O O O O Hf O O O O Hf Hf O O O Hf O O Hf O O O O Hf O Hf Hf O O Hf Hf Hf O O O O O O O O O Hf O O Hf Hf Hf Hf O O O O Hf O O O O O O Zr O O Zr O Ce O O O O O O O O Zr Ce Zr O Ce O O Ce", "tags": "000101011001010100111011011100010111100000010000100101010111101011000101121212111112222212121112122222221121222112121211212212111121221211222111111111111111111111111111", "positions_angstrom": [[7.743, 0.365, 5.417], [9.655, 6.299, 8.036], [7.18, 1.645, 6.292], [8.93, 6.041, 11.104], [1.966, 5.513, 5.619], [2.799, 4.137, 9.5], [10.245, 7.582, 7.251], [2.353, 9.291, 10.178], [2.163, 0.343, 10.657], [6.762, 8.245, 5.223], [7.498, 1.3, 7.87], [10.107, 0.672, 10.611], [8.402, 5.485, 7.385], [3.518, 5.122, 14.263], [0.429, 5.288, 7.958], [6.827, 5.447, 13.081], [3.124, 0.401, 6.644], [3.268, 7.054, 7.382], [4.342, 9.466, 16.34], [1.974, 4.151, 10.866], [5.514, 0.079, 16.112], [9.973, 4.476, 5.666], [9.413, 3.983, 12.985], [8.083, 4.614, 13.692], [5.882, 6.712, 7.21], [9.62, 9.37, 16.594], [9.42, 4.514, 11.434], [7.146, 10.202, 9.984], [1.796, 0.036, 7.514], [5.55, 1.588, 6.093], [4.544, 6.226, 7.968], [1.324, 8.249, 10.86], [3.195, 3.532, 8.06], [9.159, 6.509, 9.564], [0.961, 7.06, 11.935], [5.696, 0.656, 12.998], [9.834, 7.039, 12.005], [1.057, 1.199, 8.408], [6.973, 10.341, 8.419], [4.412, 6.795, 5.083], [4.245, 4.676, 7.586], [9.366, 8.758, 5.231], [4.045, 2.17, 8.169], [3.001, 3.867, 12.13], [7.913, 9.271, 5.812], [8.308, 4.665, 5.988], [7.144, 5.593, 5.184], [2.264, 9.379, 8.559], [9.796, 8.182, 15.494], [2.872, 6.86, 5.804], [5.365, 10.351, 8.061], [4.802, 6.565, 9.525], [7.734, 9.245, 7.46], [3.812, 8.774, 10.589], [6.051, 6.814, 5.598], [1.074, 2.795, 10.726], [7.751, 3.126, 5.962], [4.051, 5.002, 12.744], [5.578, 4.445, 12.633], [5.892, 8.042, 11.648], [9.134, 8.676, 18.018], [1.903, 3.441, 7.048], [7.414, 6.075, 11.674], [0.908, 4.65, 6.525], [1.364, 5.616, 11.197], [4.632, 7.407, 10.899], [0.64, 10.018, 6.542], [0.274, 8.526, 6.051], [4.538, 0.976, 7.211], [0.969, 1.301, 10.047], [1.712, 7.989, 5.413], [9.345, 2.381, 12.971], [5.936, 4.222, 16.322], [2.156, 5.75, 22.095], [9.864, 2.243, 19.744], [10.13, 2.255, 21.889], [8.567, 2.183, 18.039], [2.157, 9.251, 22.098], [9.278, 2.088, 16.067], [2.042, 3.934, 18.448], [3.572, 7.609, 19.732], [9.841, 5.712, 19.809], [1.24, 9.164, 18.69], [3.623, 9.249, 23.496], [6.287, 0.506, 22.394], [7.403, 2.257, 22.096], [4.875, 5.755, 21.912], [6.287, 7.504, 22.394], [0.803, 10.125, 13.469], [4.918, 0.503, 23.868], [3.461, 4.016, 19.99], [7.733, 4.006, 23.912], [10.075, 9.179, 19.837], [5.963, 4.055, 20.136], [0.684, 2.208, 18.194], [7.4, 9.256, 22.099], [5.991, 6.058, 18.231], [3.623, 2.249, 23.496], [8.88, 2.254, 23.476], [10.172, 7.505, 23.843], [7.732, 0.507, 23.911], [10.128, 5.754, 21.889], [3.622, 5.749, 23.494], [4.875, 9.255, 21.913], [0.7, 5.696, 18.27], [2.017, 7.301, 18.424], [2.475, 7.499, 23.912], [6.036, 0.523, 20.219], [2.475, 4.0, 23.912], [4.918, 7.501, 23.869], [1.043, 0.5, 22.377], [3.472, 0.482, 20.001], [1.368, 8.842, 14.865], [1.043, 3.999, 22.374], [0.19, 4.526, 13.876], [2.474, 0.499, 23.917], [4.634, 2.288, 19.756], [8.88, 5.753, 23.476], [7.245, 0.559, 18.373], [3.675, 9.704, 17.842], [10.173, 4.001, 23.845], [8.748, 7.516, 20.22], [10.17, 0.504, 23.844], [4.918, 4.003, 23.87], [0.574, 10.104, 16.49], [4.876, 2.256, 21.913], [7.534, 2.143, 15.192], [5.994, 2.121, 18.24], [4.73, 9.328, 19.76], [6.022, 7.511, 20.31], [2.158, 2.248, 22.098], [4.642, 5.736, 19.773], [1.042, 7.5, 22.374], [8.879, 9.254, 23.476], [7.384, 7.515, 18.762], [7.402, 5.755, 22.097], [1.479, 7.361, 13.432], [0.77, 3.954, 20.177], [7.733, 7.504, 23.911], [6.287, 4.005, 22.395], [10.128, 9.254, 21.889], [6.347, 9.229, 18.4], [3.339, 5.638, 18.094], [3.232, 2.263, 18.174], [9.233, 4.101, 16.383], [3.906, 2.337, 14.873], [6.606, 9.844, 11.852], [8.747, 3.985, 19.858], [0.789, 7.332, 20.229], [5.709, 1.521, 14.75], [0.752, 0.574, 20.225], [4.855, 5.917, 15.95], [1.664, 4.25, 16.361], [4.934, 7.965, 16.36], [8.294, 9.851, 12.785], [8.767, 0.346, 19.722], [3.896, 6.39, 11.926], [8.59, 5.996, 18.111], [0.469, 1.93, 15.068], [8.516, 0.085, 16.56], [9.843, 0.498, 12.565], [7.272, 4.098, 18.014], [2.031, 0.564, 18.5], [1.692, 7.305, 16.404], [10.495, 5.753, 15.963], [6.2, 6.372, 14.229], [3.176, 9.589, 15.236], [2.062, 3.146, 14.531]]}, "structure_after_r2SCAN": {"cell_angstrom": [10.5, 10.5, 29.0], "elements": "O Si Si Si O O O Si O O O O O O O Si O O Si Si O O Si O O Si O O Si O Si O Si O Si O O O Si O O O O O Si Si O O O Si O O O O Si O O Si O O O O O Si O Si O Si Si Si O O O O Hf O O O Hf Hf O Hf O Hf Hf O O Hf O O O O Hf O O O O Hf Hf O O O Hf O O Hf O O O O Hf O Hf Hf O O Hf Hf Hf O O O O O O O O O Hf O O Hf Hf Hf Hf O O O O Hf O O O O O O Zr O O Zr O Ce O O O O O O O O Zr Ce Zr O Ce O O Ce", "tags": "000101011001010100111011011100010111100000010000100101010111101011000101121212111112222212121112122222221121222112121211212212111121221211222111111111111111111111111111", "positions_angstrom": [[7.743, 0.365, 5.417], [9.655, 6.299, 8.036], [7.18, 1.645, 6.292], [8.897, 5.961, 11.063], [1.966, 5.513, 5.619], [2.762, 4.079, 9.48], [10.245, 7.582, 7.251], [2.337, 9.21, 10.169], [2.124, 0.25, 10.693], [6.762, 8.245, 5.223], [7.498, 1.3, 7.87], [10.094, 0.449, 10.567], [8.402, 5.485, 7.385], [3.496, 4.799, 14.138], [0.429, 5.288, 7.958], [6.832, 5.218, 13.013], [3.124, 0.401, 6.644], [3.268, 7.054, 7.382], [4.207, 8.931, 16.138], [1.9, 4.014, 10.798], [5.338, -0.442, 15.885], [9.973, 4.476, 5.666], [9.326, 3.695, 12.758], [8.075, 4.345, 13.595], [5.882, 6.712, 7.21], [9.321, 8.67, 16.306], [9.348, 4.411, 11.29], [7.121, 10.168, 9.992], [1.796, 0.036, 7.514], [5.55, 1.588, 6.093], [4.544, 6.226, 7.968], [1.328, 8.081, 10.74], [3.195, 3.532, 8.06], [9.128, 6.508, 9.552], [0.947, 6.896, 11.796], [5.694, 0.645, 13.049], [9.832, 6.916, 11.975], [1.057, 1.199, 8.408], [6.973, 10.341, 8.419], [4.412, 6.795, 5.083], [4.245, 4.676, 7.586], [9.366, 8.758, 5.231], [4.045, 2.17, 8.169], [2.987, 3.709, 11.997], [7.913, 9.271, 5.812], [8.308, 4.665, 5.988], [7.144, 5.593, 5.184], [2.264, 9.379, 8.559], [9.665, 7.499, 15.249], [2.872, 6.86, 5.804], [5.365, 10.351, 8.061], [4.809, 6.545, 9.527], [7.734, 9.245, 7.46], [3.791, 8.714, 10.63], [6.051, 6.814, 5.598], [1.008, 2.66, 10.737], [7.751, 3.126, 5.962], [4.032, 4.834, 12.616], [5.56, 4.296, 12.491], [5.863, 7.981, 11.707], [9.057, 7.953, 17.766], [1.903, 3.441, 7.048], [7.395, 5.978, 11.679], [0.908, 4.65, 6.525], [1.284, 5.461, 11.07], [4.624, 7.348, 10.92], [0.64, 10.018, 6.542], [0.274, 8.526, 6.051], [4.538, 0.976, 7.211], [0.912, 1.171, 10.039], [1.712, 7.989, 5.413], [9.107, 2.149, 12.562], [5.891, 3.359, 15.954], [2.15, 5.007, 21.828], [9.868, 1.507, 19.485], [10.123, 1.512, 21.621], [8.592, 1.362, 17.84], [2.151, 8.508, 21.831], [9.453, 1.182, 15.916], [2.042, 3.214, 18.154], [3.575, 6.889, 19.447], [9.839, 4.969, 19.54], [1.164, 8.501, 18.275], [3.616, 8.506, 23.228], [6.281, -0.237, 22.126], [7.396, 1.514, 21.829], [4.868, 5.012, 21.644], [6.281, 6.761, 22.126], [0.692, 9.501, 13.234], [4.911, -0.24, 23.601], [3.455, 3.324, 19.703], [7.727, 3.263, 23.645], [10.06, 8.454, 19.55], [5.962, 3.316, 19.875], [0.693, 1.466, 17.908], [7.393, 8.513, 21.831], [6.019, 5.28, 17.918], [3.616, 1.506, 23.228], [8.873, 1.512, 23.209], [10.165, 6.762, 23.576], [7.725, -0.236, 23.644], [10.122, 5.011, 21.621], [3.615, 5.006, 23.226], [4.868, 8.512, 21.645], [0.733, 4.977, 18.047], [2.001, 6.62, 18.157], [2.468, 6.756, 23.644], [6.022, -0.193, 19.957], [2.468, 3.257, 23.644], [4.912, 6.758, 23.601], [1.036, -0.243, 22.109], [3.47, -0.21, 19.857], [1.187, 8.321, 14.679], [1.036, 3.256, 22.106], [0.149, 4.11, 13.673], [2.468, -0.244, 23.649], [4.668, 1.6, 19.502], [8.873, 5.01, 23.208], [7.212, -0.189, 18.154], [3.696, 9.074, 17.716], [10.167, 3.258, 23.577], [8.744, 6.749, 19.945], [10.164, -0.239, 23.577], [4.912, 3.26, 23.602], [0.086, 9.706, 16.14], [4.869, 1.513, 21.645], [7.691, 1.503, 15.172], [6.008, 1.412, 17.949], [4.732, 8.592, 19.524], [6.02, 6.733, 20.04], [2.151, 1.505, 21.83], [4.668, 4.998, 19.492], [1.036, 6.758, 22.106], [8.872, 8.511, 23.209], [7.377, 6.756, 18.492], [7.395, 5.012, 21.829], [1.573, 6.962, 13.272], [0.77, 3.199, 19.902], [7.726, 6.761, 23.643], [6.281, 3.262, 22.127], [10.121, 8.511, 21.621], [6.319, 8.465, 18.168], [3.346, 4.944, 17.796], [3.255, 1.548, 17.949], [9.372, 3.256, 16.262], [3.752, 1.933, 14.81], [6.559, 9.814, 11.863], [8.752, 3.258, 19.523], [0.798, 6.658, 19.938], [5.7, 1.282, 14.899], [0.745, -0.174, 19.982], [4.842, 5.302, 15.794], [1.633, 3.548, 16.089], [4.67, 7.385, 16.105], [8.244, 9.711, 12.781], [8.761, -0.421, 19.501], [3.886, 6.265, 11.888], [8.633, 5.277, 17.77], [0.269, 1.338, 14.403], [8.122, -0.742, 16.312], [9.848, 0.281, 12.553], [7.367, 3.299, 17.589], [2.096, -0.14, 18.369], [1.514, 6.649, 16.179], [10.385, 5.075, 15.812], [6.245, 6.023, 14.269], [2.889, 9.174, 15.249], [2.018, 2.659, 14.152]]}, "run_times": ["melt and quench of 2 cells with the learned potential PET-MAD, 64 runs (168 atoms): 3,961 to 6,236 s each on 4 vCPUs (AMD EPYC, Intel Xeon).", "r²SCAN relaxation, 126 runs (168 atoms): 419 to 7,261 s each on 16 vCPUs (AMD EPYC, Intel Xeon).", "HSE06 single point, 4 runs (168 atoms): 572 to 2,660 s each on 16 vCPUs (AMD EPYC, Intel Xeon).", "r²SCAN relaxation, with no result as it passed its time limit: 21,604 s on 16 vCPUs (AMD EPYC)."]}